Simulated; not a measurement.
{"formula": "Y3Se4", "space_group": "C2/m", "property": "surface energy and work function", "of": {"face": "(0 0 1)", "termination": "Se, with Y at 0.77 Å beneath it as cut"}, "method": {"name": "r²SCAN+rVV10 on a slab", "program": "dft", "known_error": "In our r²SCAN tests, work functions were 0.2 eV too low on average and up to 0.7 (37 faces of 16 crystals), and five elements' mean surface energies within 21% of measurement; compounds' are untested."}, "notes": ["The surface stress is rough: in our test on one face of a metal, it went from 0.8 to 1.9 N/m with the mesh and the thickness.", "The cut breaks 7.4 Y–Se (2.81 Å) bonds per nm², for the two new faces together.", "The slab is bare and stoichiometric. A learned potential (PET-OMat) chose its cut and starting positions, from which r²SCAN+rVV10 relaxed it. A reconstruction may have been missed, and no other thickness was tried."], "caution": "The crystal's structure or ground state is in some doubt; see the notes after the results.", "structure": {"cell": {"a": 13.394, "b": 4.062, "c": 7.047, "beta": 101.04}, "sites": [["Y", "2a", 0, 0, 0], ["Y", "4i", 0.2457, 0, 0.7428], ["Se", "4i", 0.127, 0, 0.3686], ["Se", "4i", 0.3758, 0, 0.1244]], "relaxed_in": "r²SCAN+rVV10", "starting_structure": "a guess, made by putting other elements into another crystal's structure, and relaxing or resizing it with learned potentials", "slab": {"atoms": 14, "thickness_A": 13.8, "surface_cell": {"a": 4.06, "b": 7.0, "gamma": 106.9}}}, "values": {"surface_energy_J_per_m2": 0.62, "work_function_eV": 3.71, "tensile_surface_stress_averaged_over_directions_N_per_m": 0.1, "outer_atoms_move_out_from_slab_middle_A": {"Se": -0.03}}, "ground_state": {"method": "r²SCAN+rVV10", "program": "dft", "energy_above_hull_meV_per_atom": 0, "magnetic_order": "none"}, "notes_on_the_results": {"notes": ["The remaining notes are on the crystal's structure and ground state.", "Learned potentials relaxed some other structures of this formula and put them higher, and DFT didn't calculate them, so one may still be lower."]}, "run_times": {"this_property": ["The learned potential PET-OMat, first guess at the structure, which DFT may not use (7 atoms): 9 s on 4 vCPUs (Intel Xeon).", "The learned potential PET-OMat, screening and relaxations of candidate slabs, 3 runs (at most 112 atoms): from 37 s (1 face) to 2.5 min (16 faces) on 16 vCPUs, summing to 4.0 min.", "r²SCAN+rVV10 relaxation in a fixed cell, 3 runs (cell with vacuum, 4 steps): from 23 s (14 atoms, 81 k-points) to 1.9 min (28 atoms, 36 k-points) on 16 vCPUs (Intel Xeon), summing to 3.3 min.", "r²SCAN+rVV10 single point, 6 runs: from 33 s (7 atoms, 1,120 k-points) to 2.1 min (14 atoms, 560 k-points) on 16 vCPUs (Intel Xeon), summing to 6.2 min.", "Together these used 3.6 vCPU-hours.", "These runs were for 3 cuts of its faces together."]}}